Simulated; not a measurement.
{"formula": "LaAu4GaAl8", "space_group": "I4/mmm", "property": "optical response and colour of a metal", "method": {"name": "r²SCAN", "program": "dft", "known_error": "In our tests on 21 metals, its reflectance near 633 nm missed the measured one by 4 percentage points in the median, but by 19 to 28 in copper, TiN and AuAl₂, and in an earlier test by 38 in VN."}, "notes": ["The spectrum is that of independent particles, without local fields or spin–orbit coupling. The free electrons' damping isn't calculated, but taken as 0.1 eV. The transitions between bands are smeared by 0.1 eV, and their lifetimes, which would smooth peaks and dips, are left out.", "A reflectance is a flat surface's at normal incidence, and the colour is that of its mirror reflection in daylight. They and ε are means over polarisations. The film is free-standing and has that mean ε, and the sunlight is AM1.5G. The sphere is far smaller than the wavelength, and a value for a range is a mean over photon energy. The dip is the lowest clear local minimum from 390 to 750 nm, and its place is only rough.", "r²SCAN puts the filled d bands of Au too high, so any transitions from them begin too low, in a true metal by some tenths of an eV. r²SCAN misplaces the f levels of La, so the transitions from or to them are unreliable.", "The lowest plasmon is taken as the first energy at which ε₁ rises through zero with an ε₂ under 2, or under 5 if that zero is sharp. The strongest peak of energy loss can lie far higher. Over 8 eV ε₁ often grazes zero, so the plasmon can be many eV wide, and another zero could have counted. Its energy hasn't been tested against measurement."], "values": {"unscreened_plasma_energy_of_free_electrons_eV": 4.73, "least_unscreened_plasma_energy_over_polarisations_eV": 3.11, "polarisation_of_plasmon_and_onset": "across c", "lowest_plasmon_eV": 14.46, "interband_onset_eV": null, "reflectance_percent": {"450 nm": 46, "550 nm": 42, "633 nm": 42, "650 nm": 43}, "permittivity_at_633_nm": {"ε1": 0.91, "ε2": 11}, "dip_in_reflectance": {"wavelength_nm": 610, "reflectance_percent": 41}, "interband_ε2": {"0.5 eV": 86, "0.75 eV": 50, "1 eV": 25, "1.25 eV": 14, "1.5 eV": 9.0, "2 eV": 11, "3 eV": 15, "5 eV": 6.7}, "colour_CIELAB": {"L*": 71, "a*": 1, "b*": -4, "C*": 4}, "sunlight_absorbed_by_an_opaque_piece_percent": 39, "daylight_through_a_10_nm_film_percent": 35, "width_of_hyperbolic_range_eV": 0.0, "absorption_of_a_small_sphere_in_water_um2_per_um3": {"400 to 700 nm": 16, "700 to 1350 nm": 7.9}, "mean_interband_ε2_from_800_to_2500_nm": 32}, "structure": {"cell": {"a": 6.071, "c": 28.763}, "sites": [["La", "4d", 0, 0.5, 0.25], ["Au", "2a", 0, 0, 0], ["Au", "2b", 0, 0, 0.5], ["Au", "4e", 0, 0, 0.2044], ["Au", "8g", 0, 0.5, 0.1032], ["Ga", "4e", 0, 0, 0.2931], ["Al", "16m", 0.2509, 0.2509, 0.3458], ["Al", "16m", 0.2496, 0.2496, 0.4483]], "relaxed_in": "r²SCAN", "starting_structure": "a guess, made by putting other elements into another crystal's structure, and relaxing or resizing it with learned potentials"}, "ground_state": {"method": "r²SCAN", "program": "dft", "energy_above_hull_meV_per_atom": 0, "magnetic_order": "none"}, "notes_on_the_results": {"notes": ["The free electrons' plasma energy is 4.73 eV (5.4 across c and 3.1 along c). The plasmon is given for light polarised across c, where the crystal conducts best. That polarisation's ε₁ first rises through zero at 1.94 eV, but with an ε₂ of 11 that is too damped to count as a plasmon. The lowest zero that is sharp, or has little loss, is the plasmon at 14.46 eV.", "Up to 8 eV, the mean ε₂ of the transitions between bands has a local peak of 17 at 3.4 eV. For light polarised across c, the ε₂ of the transitions between bands is already over 1 at 0.3 eV, the lowest energy that is looked at, so no onset is given. A clear window, in which it stays under 1 just above the plasmon, is looked for only where the plasmon lies under 5 eV.", "At 633 nm, depending on the polarisation, it reflects 43% across c and 40% along c, a contrast of 3 points.", "Between 0.5 and 5 eV, a small sphere of it in water absorbs with its most prominent peak at 1.72 eV, where its cross-section for each volume is 20 μm² per μm³ and ε is −2.6 + 8.9i for the polarisation that absorbs most. By 5 eV that cross-section has risen further, to 69. The sphere's plasmon needs ε₁ near −3.5 and a small ε₂.", "From 3.32 eV to 3.45 eV, ε₁ is negative for one polarisation and positive for another, and that is the widest of several such stretches. But to count as hyperbolic it has to be larger in size than ε₂ in both, and no such range is 0.05 eV wide. Within that stretch it comes nearest at 3.36 eV, where ε is 0.84 + 16i across c and −1.0 + 20i along c."]}, "run_times": {"this_property": ["r²SCAN single point with independent-particle optics (28 atoms, 147 k-points, 303 bands, k·p interpolation between the k-points): 88 s on 16 vCPUs (AMD EPYC)."]}}